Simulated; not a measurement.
{"formula": "Sc8GeTe4Se3", "space_group": "R-3m", "property": "orbital make-up of the electronic states", "method": {"name": "r²SCAN, with Löwdin's projections of the states", "program": "our DFT code", "known_error": "In our tests on 61 crystals, our DFT code and VASP agreed within 0.05 eV on a centre and 1 point on a share nine times in ten, but another choice of orbitals often changes a share by 10 to 60% of itself, and typically moves a centre by 0.1 eV, or by 0.3 for an early metal's d and 0.7 for a metal's p."}, "notes": ["Our DFT code projects the states on free atoms' orbitals, made orthogonal by Löwdin's method, and our own script averages over energy, so counts and shares are approximate.", "A shell's centre is the mean energy of the middle 80% of its filled states, over all its element's atoms, and its marks are the means around their 10% and 90% points. Its count includes its share of the bonds, so a formally empty shell has one too.", "Energies are from the Fermi level, and states are counted down to −17 eV. A shell may have gaps between its marks, so its centre is a mean and needn't be a level. Weight in a distant band can pull a mark far out, and the centre too.", "Densities of states are of both spins, and are converged to about 5%, except beside narrow peaks and in dips. Those at the Fermi level are averaged over about 0.1 eV, so beside a steep edge they take in its tail.", "The rest of the states lies in shells that aren't named, such as most elements' outer s, or in no orbital, as between the atoms. Most metals' empty p shells aren't projected on, so their neighbours' counts and shares take in part of that weight.", "The d shell of Sc is wide enough to take in part of the neighbours' states, so its weight in the filled states and at the Fermi level can be too high.", "These states are calculated without spin–orbit coupling, which would split Se 4p and Te 5p."], "values": {"filled_shells": {"Sc 3d": {"electrons_per_atom": 1.9, "centre_eV": -2.87, "lower_mark_eV": -7.7, "upper_mark_eV": -0.3}, "Ge 4s": {"electrons_per_atom": 1.4, "centre_eV": -9.09, "lower_mark_eV": -9.1, "upper_mark_eV": -7.5}, "Ge 4p": {"electrons_per_atom": 3.4, "centre_eV": -2.49, "lower_mark_eV": -4.7, "upper_mark_eV": -1.8}, "Te 5s": {"electrons_per_atom": 1.7, "centre_eV": -12.56, "lower_mark_eV": -13.1, "upper_mark_eV": -11.6}, "Te 5p": {"electrons_per_atom": 4.7, "centre_eV": -4.16, "lower_mark_eV": -5.9, "upper_mark_eV": -2.7}, "Se 4p": {"electrons_per_atom": 4.7, "centre_eV": -5.3, "lower_mark_eV": -6.3, "upper_mark_eV": -4.0}}, "states_at_the_fermi_level_per_eV_per_atom": 0.53, "mean_states_per_eV_per_atom_in_ranges_from_the_fermi_level": {"−1.5 to 0 eV": 0.25, "−0.3 to 0 eV": 0.43, "0 to 0.3 eV": 0.59, "0 to 1.5 eV": 1.25}, "shares_at_the_fermi_level_percent": {"Sc 3d": 88, "Te 5p": 4, "Se 4p": 1, "Ge 4p": 1, "the rest": 6}, "states_at_the_fermi_level_per_eV_per_atom_of_its_element": {"Sc 3d": 0.92, "Ge 4s": 0.006, "Ge 4p": 0.063, "Te 5s": 0.004, "Te 5p": 0.074, "Se 4p": 0.037}}, "structure": {"cell": {"a": 7.986, "c": 19.947}, "sites": [["Sc", "6c", 0, 0, 0.2618], ["Sc", "18h", 0.1624, 0.8376, 0.0715], ["Ge", "3a", 0, 0, 0], ["Te", "3b", 0, 0, 0.5], ["Te", "9d", 0.5, 0, 0.5], ["Se", "9e", 0.5, 0, 0]], "relaxed_in": "r²SCAN", "starting_structure": "a calculated one from the Alexandria database"}, "ground_state": {"method": "r²SCAN", "program": "our DFT code", "energy_above_hull_meV_per_atom": 26, "magnetic_order": "none"}, "notes_on_the_results": {"notes": ["Within 1.5 eV of the Fermi level the density of states, per eV and atom and averaged over about 0.1 eV, is highest (2.63) at the upper end of that range. Within 1.5 eV of the Fermi level it is lowest (0.037) at −1.40 eV."]}, "run_times": {"this_property": ["Our DFT code, r²SCAN single point with density of states (16 atoms, 6×6×6 k-mesh, 10×10×10 k-mesh for the density of states): 38 s on 16 vCPUs (AMD EPYC)."]}}